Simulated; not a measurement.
{"formula": "RhB", "space_group": "P6_3/mmc", "property": "phonon spectrum", "method": {"name": "harmonic phonons by finite displacements in r²SCAN", "program": "The DFT code for the forces and phonopy 4.13 for the interpolation, with our own scripts for the force constants and sums", "known_error": "In our tests on crystals that r²SCAN makes metals without moments, the entropy at 298 K was typically 2% from the measured one and at worst 13% too low (13 crystals), the highest optical frequency at Γ, without any longitudinal shift, typically 4% and at worst 14% (14), and the zone's boundary wasn't tested."}, "notes": ["The force constants are from frozen waves at 12 distinct wavevectors, on a superlattice that is at least 13 Å across.", "The electrons are smeared by 0.15 eV, which weakens any anomaly that comes from the Fermi surface.", "The sums over the modes are given whether or not the crystal survives to each temperature, and leave out anharmonicity, thermal expansion and the electrons' part.", "The k-points can move a metal's low modes far: in our tests a denser mesh raised one by half in one metal, and made a large imaginary one real in another.", "An instability that the Fermi surface causes between the calculated wavevectors could be missed, as could a weak one to a uniform strain.", "The Debye temperature is that of a Debye spectrum with the same mean frequency, and can lie far from the usual one, which rests on the sound waves.", "The dispersion's lines are in the reciprocal axes of the conventional cell, and run from Γ up to the wave that doubles the primitive cell. A point with * is interpolated, which is least sure for the lowest branches, and can make a real mode imaginary."], "caution": "The crystal's structure or ground state is in some doubt; see the notes after the results.", "values": {"has_imaginary_modes": false, "highest_frequency_cm-1": 669, "optical_frequencies_at_gamma_cm-1": [211, 211, 277, 282, 445, 445, 501, 501, 568], "frequencies_at_zone_boundary_cm-1": {"L": [133, 133, 172, 172, 239, 239, 395, 395, 495, 495, 573, 573], "M": [145, 152, 162, 197, 210, 244, 303, 465, 480, 493, 500, 669], "A": [151, 151, 151, 151, 204, 204, 485, 485, 492, 492, 492, 492]}, "dispersion_cm-1": {"(ζ, 0, 0)": {"ζ = 0": [0, 0, 0, 211, 211, 277, 282, 445, 445, 501, 501, 568], "ζ = 1/8*": [47, 57, 94, 210, 211, 270, 278, 451, 455, 497, 546, 557], "ζ = 1/4": [95, 102, 163, 206, 209, 245, 284, 467, 476, 488, 510, 634], "ζ = 3/8*": [131, 136, 172, 202, 222, 228, 296, 477, 481, 485, 494, 667], "ζ = 1/2": [145, 152, 162, 197, 210, 244, 303, 465, 480, 493, 500, 669]}, "(ζ, ζ, 0)": {"ζ = 0": [0, 0, 0, 211, 211, 277, 282, 445, 445, 501, 501, 568], "ζ = 1/6*": [112, 114, 177, 189, 223, 237, 288, 470, 484, 485, 514, 635], "ζ = 1/4": [132, 152, 177, 194, 209, 252, 303, 465, 485, 497, 522, 621], "ζ = 1/3*": [122, 182, 182, 191, 191, 264, 309, 458, 493, 493, 564, 564], "ζ = 1/2": [145, 152, 162, 197, 210, 244, 303, 465, 480, 493, 500, 669]}, "(0, 0, ζ)": {"ζ = 0": [0, 0, 0, 211, 211, 277, 282, 445, 445, 501, 501, 568], "ζ = 1/8*": [42, 42, 57, 208, 208, 276, 320, 450, 450, 502, 502, 563], "ζ = 1/4": [82, 82, 112, 196, 196, 260, 396, 463, 463, 502, 502, 545], "ζ = 3/8*": [118, 118, 162, 177, 177, 236, 451, 479, 479, 500, 500, 516], "ζ = 1/2": [151, 151, 151, 151, 204, 204, 485, 485, 492, 492, 492, 492]}}, "density_of_states": {"bin_width_cm-1": 40, "percent_of_modes": [0, 1, 4, 14, 13, 13, 5, 3, 3, 2, 3, 7, 18, 6, 4, 3, 1]}, "mean_frequency_cm-1": 331, "mean_frequency_by_element_cm-1": {"Rh": 187, "B": 474}, "debye_temperature_of_the_mean_frequency_K": 634, "widest_gap_cm-1": 0, "zero_point_energy_meV_per_atom": 61.5, "vibrational_free_energy_meV_per_atom": {"50 K": 61, "100 K": 60, "200 K": 51, "298 K": 34, "600 K": -54, "1000 K": -228}, "vibrational_entropy_J_per_K_mol_atoms": {"50 K": 0.9, "100 K": 4.5, "200 K": 12.8, "298 K": 20.0, "600 K": 35.3, "1000 K": 47.5}, "isochoric_heat_capacity_J_per_K_mol_atoms": {"50 K": 2.6, "100 K": 8.3, "200 K": 15.9, "298 K": 19.8, "600 K": 23.4, "1000 K": 24.4}, "isochoric_specific_heat_at_298_K_J_per_g_K": 0.348, "mean_on_site_force_constant_N_per_m": {"Rh": 241, "B": 149}, "rms_displacement_along_one_axis_at_298_K_Å": {"Rh": 0.057, "B": 0.075}, "rms_displacement_along_one_axis_at_0_K_Å": {"Rh": 0.032, "B": 0.06}, "rms_displacement_by_axis_at_298_K_Å": {"Rh": {"c": 0.059, "perpendicular to c": 0.056}, "B": {"c": 0.086, "perpendicular to c": 0.069}}}, "structure": {"cell": {"a": 3.361, "c": 4.129}, "sites": [["Rh", "2c", "1/3", "2/3", 0.25], ["B", "2a", 0, 0, 0]], "relaxed_in": "r²SCAN", "starting_structure": "a calculated one from the Materials Project"}, "ground_state": {"method": "r²SCAN", "program": "dft", "energy_above_hull_meV_per_atom": 0, "magnetic_order": "none"}, "notes_on_the_results": {"notes": ["The zone's boundary is listed only where a wave doubles the cell. The softest mode there has 96% of its kinetic energy on Rh. Rh moves furthest.", "The spectrum has no gap wider than 6 cm⁻¹.", "The remaining notes are on the crystal's structure and ground state.", "Learned potentials relaxed some other structures of this formula and put them higher, and DFT didn't calculate them, so one may still be lower."]}, "run_times": {"this_property": ["r²SCAN single point (4 atoms, 6,400 k-points): 13 s on 4 vCPUs (AMD EPYC).", "r²SCAN single point, 29 runs: from 23 s (4 atoms, 6,400 k-points) to 88 s (16 atoms, 1,600 k-points) on 16 vCPUs (AMD EPYC), summing to 30 min.", "phonopy, phonon spectrum and thermal properties from given force constants (4 atoms): 2 s on 4 vCPUs (Intel Xeon).", "phonopy, phonon density of states from given force constants (4 atoms): 1 s on 4 vCPUs (Intel Xeon).", "phonopy, phonon dispersion from given force constants (4 atoms): 1 s on 4 vCPUs (AMD EPYC).", "Together these used 8.0 vCPU-hours."]}}